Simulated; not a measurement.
{"formula": "Bi2CoAlO6", "space_group": "R3", "property": "surface energy and band edges", "of": {"face": "(0 2 -2 1)", "terminations": ["half a plane of BiO, with O at 0.13 Å and Co at 0.52 Å beneath it as cut", "half a plane of BiO, with O at 0.33 Å and Al at 0.62 Å beneath it as cut"]}, "method": {"name": "r²SCAN+U (U = 2.3 eV on Co) on a slab", "program": "dft"}, "notes": ["The cut leaves half of one plane on each side, and a face that ends in a whole plane can have very different values.", "The cut breaks 12.4 Bi–O (2.31 to 2.47 Å), 5.2 Al–O (1.88 to 1.97 Å) and 5.2 Co–O (1.92 to 1.95 Å) bonds per nm², besides 10.4 Bi–O (2.99 Å) contacts, for the two new faces together.", "The slab's two sides differ, so its energy and stress are their means, and any pair of numbers is in the order of the terminations.", "With a U, the d or f electrons at a face may have several states, and no other was sought.", "The slab is bare and stoichiometric. A learned potential (PET-OMat) chose its cut.", "The values leave out spin–orbit coupling.", "The remaining notes are on the crystal's structure and ground state.", "In a compound of low-spin Fe, Co or Ni without moments, the gap in r²SCAN+U can be too wide as well as too narrow."], "caution": "Some of these results are doubtful; see the notes after them.", "values": {"mean_surface_energy_J_per_m2": null, "ionisation_energy_eV": null, "electron_affinity_eV": null}, "structure": {"cell": {"a": 5.378, "c": 13.248}, "sites": [["Bi", "3a", 0, 0, 0], ["Bi", "3a", 0, 0, 0.4981], ["Al", "3a", 0, 0, 0.2277], ["Co", "3a", 0, 0, 0.723], ["O", "9b", 0.1233, 0.3438, 0.2986], ["O", "9b", 0.1236, 0.7761, 0.7988]], "relaxed_in": "r²SCAN+U (U = 2.3 eV on Co)", "starting_structure": "a guess, made by putting other elements into a known structure and scaling its cell", "slab": {"atoms": 160, "thickness_A": 18.3, "surface_cell": {"a": 5.38, "b": 17.93, "gamma": 90.0}}}, "ground_state": {"method": "r²SCAN+U", "program": "dft", "energy_above_hull_meV_per_atom": 89, "magnetic_order": "none"}, "notes_on_the_results": {"notes": ["As cut, the slab has an electric field inside, from a polar cut or from charge that passes between its sides, and it wasn't relaxed. Another termination of this face needn't have one. Such a field tilts a slab's levels, and makes its energy depend on its thickness. So its figures are unreliable, and none is given as a value."], "on_the_method": {"known_error": "None applies, since it gives no value."}}, "run_times": {"this_property": ["The learned potential PET-OMat, first guess at the structure, which DFT may not use (10 atoms): 8 s on 4 vCPUs (Intel Xeon).", "The learned potential PET-OMat, screening and relaxations of candidate slabs, 5 runs (at most 128 atoms): from 80 s (1 face) to 8.1 min (13 faces) on 16 vCPUs, summing to 15 min.", "r²SCAN+U single point, 23 runs: from 16 s (20 atoms, 72 k-points) to 16 min (160 atoms, 44 k-points, cell with vacuum) on 16 vCPUs, summing to 74 min.", "r²SCAN+U single point, 5 runs (10 atoms): from 16 s (96 k-points) to 24 s (112 k-points) on 4 vCPUs (Intel Xeon), summing to 1.7 min.", "r²SCAN+U relaxation in a fixed cell, 2 runs (cell with vacuum): 54 s (60 atoms, 6 k-points, 8 steps) and 4.2 min (100 atoms, 15 k-points, 7 steps) on 16 vCPUs (Intel Xeon).", "r²SCAN+U single point with band energies (100 atoms, 24 k-points, bands at 22 k-points, cell with vacuum): 7.3 min on 16 vCPUs (Intel Xeon).", "r²SCAN+U single point with band energies, 2 runs (10 atoms, bands at 1 k-point): 8 s (4×4×4 k-mesh) and 14 s (98 k-points) on 4 vCPUs (Intel Xeon).", "HSE06 single point with band energies (10 atoms, 98 k-points, bands at 3 k-points): 24 s on 16 vCPUs (Intel Xeon).", "HSE06 single point (60 atoms, 6 k-points, cell with vacuum): 3.5 min on 16 vCPUs (Intel Xeon).", "Together these used 28 vCPU-hours.", "These runs were for 7 cuts of its faces together."]}}